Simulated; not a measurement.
{"formula": "YScSb2", "space_group": "Pmmn", "property": "relaxed structure and formation energy", "method": {"name": "r²SCAN+rVV10", "program": "dft"}, "notes": ["A learned potential took the relaxation's first steps, and DFT finished it. No distortion of lower symmetry was looked for, except any that an order of spins or orbitals brings, so the crystal may be unstable against one.", "The values with spin–orbit coupling rest on a further run, with no atom moved. All the others leave it out.", "The hull is built from a list of measured and predicted phases of these elements, in the same method. Most of those were relaxed by a learned potential and then loosely by DFT, which in a few left the potential's cell as it was.", "In our tests the cohesive energies of 22 transition metals missed by 0.4 eV per atom on average, and a compound carries its elements' errors in proportion.", "The states at the Fermi level are averaged over about 0.1 eV.", "A label such as Sb1 counts that element's sites, in the structure's order.", "The formation energy is relative to hcp Y (ferromagnetic in r²SCAN+rVV10, unlike the real metal; the moments lower that metal by about 40 meV per Y atom), hcp Sc (ferromagnetic in r²SCAN+rVV10, unlike the real metal; the moments lower that metal by about 40 meV per Sc atom) and rhombohedral Sb."], "caution": "Some of these results are doubtful; see the notes after them.", "values": {"formation_energy_eV_per_atom": -1.251, "energy_above_hull_meV_per_atom": 17, "cohesive_energy_eV_per_atom": 4.79, "band_gap_eV": 0.0, "states_at_fermi_level_per_eV_per_atom": 0.14, "unenhanced_sommerfeld_coefficient_mJ_per_K2_per_mol_of_atoms": 0.32, "density_g_per_cm3": 5.72, "volume_Å3_per_atom": 27.37, "magnetic_order": "none", "formation_energy_with_spin_orbit_eV_per_atom": -1.252, "band_gap_with_spin_orbit_eV": 0.0, "states_at_fermi_level_with_spin_orbit_per_eV_per_atom": 0.14, "dimensions_of_bonding": 3, "is_polar": false, "nearest_neighbours_Å": {"Sc–Sb": 2.93, "Y–Sb": 3.03}, "neighbours": {"Y": "6 Sb (2 at 3.03, 2 at 3.06 and 2 at 3.09 Å) [octahedron]", "Sc": "6 Sb (2 at 2.93, 2 at 2.95 and 2 at 3.03 Å) [octahedron]", "Sb1": "2 Sc at 2.95 Å and 4 Y (2 at 3.03 and 2 at 3.09 Å)", "Sb2": "4 Sc (2 at 2.93 and 2 at 3.03 Å) and 2 Y at 3.06 Å"}, "lowest_mixture_of_other_formulas": [{"formula": "ScSb", "space_group": "Fm-3m", "share_of_atoms": 0.5, "formation_energy_eV_per_atom": -1.13, "structure_is_from": "the Materials Project"}, {"formula": "YSb", "space_group": "Fm-3m", "share_of_atoms": 0.5, "formation_energy_eV_per_atom": -1.405, "structure_is_from": "the Materials Project"}], "energy_above_that_mixture_meV_per_atom": 17}, "structure": {"origin_choice": 2, "cell": {"a": 4.255, "b": 6.05, "c": 8.503}, "sites": [["Y", "2a", 0.25, 0.25, 0.1274], ["Sc", "2a", 0.25, 0.25, 0.6242], ["Sb", "2b", 0.25, 0.75, 0.1353], ["Sb", "2b", 0.25, 0.75, 0.6133]], "relaxed_in": "r²SCAN+rVV10", "before_relaxation": {"source": "a calculated one from the Alexandria database", "space_group": "Pmmn", "origin_choice": 2, "cell": {"a": 4.275, "b": 6.075, "c": 8.546}, "sites": [["Y", "2a", 0.25, 0.25, 0.127], ["Sc", "2a", 0.25, 0.25, 0.6243], ["Sb", "2b", 0.25, 0.75, 0.1357], ["Sb", "2b", 0.25, 0.75, 0.6132]]}}, "notes_on_the_results": {"notes": ["Another structure of this formula, one from Alexandria in space group R-3m, lies 7 meV per atom below the crystal. That structure has a formation energy of −1.258 eV per atom and 27.4 Å³ per atom, and is listed with 4 atoms in its primitive cell. On its own mesh of k-points, that structure's gap is zero in r²SCAN+rVV10.", "No lower state came from starting with parallel spins.", "Its electrons could fill whole bands, but these overlap the next by at least 1.18 eV."], "on_the_method": {"known_error": "On compounds with a large volume per atom in our tests, it missed measured formation enthalpies by 0.06 eV per atom and volumes by 1.7% on average. Its competing phases and elements may have used any of our builds. Put on one zero, their energies agreed within 0.13 meV per atom in nine of ten, but about one magnetic run in fifty ended in another state."}}, "run_times": {"relaxation_and_ground_state": ["The learned potential PET-MAD, first guess at the structure, which DFT may not use (8 atoms): 14 s on 4 vCPUs (AMD EPYC).", "r²SCAN+rVV10 single point, 5 runs (8 atoms): from 10 s (140 k-points, light settings) to 19 s (384 k-points) on 4 vCPUs (AMD EPYC), summing to 71 s.", "r²SCAN+rVV10 relaxation (8 atoms, 180 k-points, 4 steps): 8 s on 16 vCPUs (AMD EPYC).", "r²SCAN+rVV10 single point with band energies (8 atoms, 210 k-points, bands at 205 k-points): 11 s on 16 vCPUs (AMD EPYC).", "r²SCAN+rVV10 single point with density of states (8 atoms, 108 k-points, 864-point k-mesh for the density of states): 8 s on 16 vCPUs (AMD EPYC).", "r²SCAN+rVV10+SOC single point with density of states (8 atoms, 108 k-points, 864-point k-mesh for the density of states): 22 s on 16 vCPUs (AMD EPYC).", "Together these used 19 vCPU-minutes."]}}